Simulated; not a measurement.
{"formula": "Cs2RbSbBr6", "space_group": "P2_1/c", "property": "relaxed structure and formation energy", "method": {"name": "r²SCAN+rVV10", "program": "dft"}, "notes": ["A learned potential took the relaxation's first steps, and DFT finished it. No distortion of lower symmetry was looked for, except any that an order of spins or orbitals brings, so the crystal may be unstable against one.", "The values with spin–orbit coupling rest on a further run, with no atom moved. All the others leave it out.", "The hull is built from a list of measured and predicted phases of these elements, in the same method. Most of those were relaxed by a learned potential and then loosely by DFT, which in a few left the potential's cell as it was.", "A label such as Br1 counts that element's sites, in the structure's order.", "The formation energy is relative to bcc Cs, bcc Rb, rhombohedral Sb and solid Br₂.", "The gap of a halide in r²SCAN+rVV10 is typically 25 to 35% too narrow, by our tests.", "With spin–orbit coupling a gap in r²SCAN+rVV10 is usually too narrow, so it needn't be nearer the real one than the gap without."], "structure": {"cell": {"a": 7.794, "b": 8.727, "c": 14.209, "beta": 123.52}, "sites": [["Cs", "4e", 0.2901, 0.0846, 0.754], ["Rb", "2a", 0, 0, 0], ["Sb", "2d", 0.5, 0, 0.5], ["Br", "4e", 0.1862, 0.0173, 0.2701], ["Br", "4e", 0.2351, 0.6644, 0.0393], ["Br", "4e", 0.3835, 0.2171, 0.0436]], "relaxed_in": "r²SCAN+rVV10", "before_relaxation": {"source": "a calculated one from the Alexandria database", "space_group": "P2_1/c", "cell": {"a": 8.335, "b": 8.774, "c": 14.583, "beta": 124.51}, "sites": [["Cs", "4e", 0.2741, 0.0701, 0.7515], ["Rb", "2a", 0, 0, 0], ["Sb", "2d", 0.5, 0, 0.5], ["Br", "4e", 0.1807, 0.026, 0.2744], ["Br", "4e", 0.2689, 0.6778, 0.0463], ["Br", "4e", 0.3794, 0.2276, 0.0509]]}}, "values": {"formation_energy_eV_per_atom": -1.515, "energy_above_hull_meV_per_atom": 33, "cohesive_energy_eV_per_atom": 2.92, "band_gap_eV": 3.22, "gap_is_direct": false, "least_direct_gap_eV": 3.28, "density_g_per_cm3": 3.93, "volume_Å3_per_atom": 40.29, "magnetic_order": "none", "formation_energy_with_spin_orbit_eV_per_atom": -1.509, "band_gap_with_spin_orbit_eV": 3.02, "least_direct_gap_with_spin_orbit_eV": 3.08, "dimensions_of_bonding": 3, "is_polar": false, "nearest_neighbours_Å": {"Sb–Br": 2.8, "Rb–Br": 3.27, "Cs–Br": 3.57}, "neighbours": {"Cs": "9 Br at 3.57 to 4.37 Å", "Rb": "6 Br (2 at 3.27, 2 at 3.30 and 2 at 3.33 Å) [RbBr₆ octahedron, angles 83 to 97°]", "Sb": "6 Br (2 at 2.80, 2 at 2.81 and 2 at 2.82 Å) [SbBr₆ octahedron]", "Br1": "1 Sb at 2.80 Å, 1 Rb at 3.27 Å and 3 Cs (1 at 3.60, 1 at 3.65 and 1 at 4.37 Å)", "Br2": "1 Sb at 2.81 Å, 1 Rb at 3.33 Å and 3 Cs (1 at 3.57, 1 at 3.89 and 1 at 3.97 Å)", "Br3": "1 Sb at 2.82 Å, 1 Rb at 3.30 Å and 3 Cs (1 at 3.69, 1 at 3.86 and 1 at 3.94 Å)"}, "lowest_mixture_of_other_formulas": [{"formula": "Cs3Sb2Br9", "space_group": "P-3m1", "share_of_atoms": 0.467, "formation_energy_eV_per_atom": -1.349, "structure_is_from": "the Materials Project"}, {"formula": "Cs3SbBr6", "space_group": "P4_2/m", "share_of_atoms": 0.333, "formation_energy_eV_per_atom": -1.563, "structure_is_by_analogy": true}, {"formula": "RbBr", "space_group": "Pm-3m", "share_of_atoms": 0.2, "formation_energy_eV_per_atom": -1.985, "structure_is_from": "the Materials Project"}], "energy_above_that_mixture_meV_per_atom": 33}, "notes_on_the_results": {"notes": ["The RbBr in the mixture lies 3 meV per atom below its usual form, which is in space group Fm-3m (COD 9009737).", "Another structure of this formula, one from the Materials Project in space group Fm-3m, lies 33 meV per atom above the crystal.", "No moments survive from a start with parallel spins.", "The band gap is indirect, from the zone-boundary point k = (0, 0.5, 0.5) to the zone-boundary point k = (0.5, 0, −1). The least direct gap lies at the zone-boundary point k = (0.5, 0, −1). Here k is in the reciprocal axes of the conventional cell."], "on_the_method": {"known_error": "On compounds with a large volume per atom in our tests, it missed measured formation enthalpies by 0.06 eV per atom and volumes by 1.7% on average. Its competing phases and elements may have used any of our builds. Put on one zero, their energies agreed within 0.13 meV per atom in nine of ten, but about one magnetic run in fifty ended in another state."}}, "run_times": {"relaxation_and_ground_state": ["The learned potential PET-MAD, first guess at the structure, which DFT may not use (20 atoms): 11 s on 4 vCPUs (AMD EPYC).", "r²SCAN+rVV10 single point (20 atoms, 12 k-points, spin-polarised): 13 s on 16 vCPUs (Intel Xeon).", "r²SCAN+rVV10 single point (20 atoms, 8 k-points): 22 s on 4 vCPUs (Intel Xeon).", "r²SCAN+rVV10 relaxation, 2 runs (20 atoms): 22 s (60 k-points, 2 steps) and 23 s (12 k-points, 7 steps) on 16 vCPUs (Intel Xeon).", "r²SCAN+rVV10 single point with band energies, 2 runs (20 atoms, 12 k-points): 16 s (bands at 48 k-points) and 32 s (bands at 57 k-points) on 16 vCPUs.", "r²SCAN+rVV10+SOC single point with band energies, 2 runs (20 atoms, 8 k-points): 28 s (bands at 10 k-points) and 42 s (with a search for the band edges over many further k-points) on 16 vCPUs (Intel Xeon).", "Together these used 49 vCPU-minutes."]}}